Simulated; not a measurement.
{"material": "Ca2Pt2Cd", "structure_type": "space group Immm", "space_group": "Immm (71)", "method": "Plane-wave PAW DFT, on a perfect, fully ordered crystal. r²SCAN, PBEsol and RPBE each relaxed it at 0 K within its space group, and searched its primitive cell for a lower electronic or magnetic state. Each keeps its own lattice. The main method is r²SCAN, whose lattice and moments any further method takes, with no such search. Spin–orbit coupling is left out unless it's named. The linearised Boltzmann equation was solved with harmonic phonons and their couplings from density-functional perturbation theory. It leaves out thermal expansion, anharmonicity, defects, and scattering by other electrons or by spins. A mean resistivity is that of the mean conductivity. A mean free path is the Fermi surface's ρλ over the resistivity, unless it's weighted by the current.", "lab_check": "This method missed its lab check. At room temperature the main method differed from the measured phonon-limited resistivities of 10 compounds by a factor of 1.6 on average (7 too low). Studies of one compound can differ by 70%. It differed from 16 less certain values, most of which include defects' resistance, by a factor of 1.9 on average (15 too low).", "conventional_cell_by_method": {"r²SCAN": {"a_A": 4.4431, "b_A": 5.879, "c_A": 8.5267}, "PBEsol": {"a_A": 4.4335, "b_A": 5.795, "c_A": 8.4614}, "RPBE": {"a_A": 4.5264, "b_A": 5.9998, "c_A": 8.7096}}, "primitive_cell_in_r²SCAN": {"vectors_A": [[-2.2215, 2.9395, 4.2634], [2.2215, -2.9395, 4.2634], [2.2215, 2.9395, -4.2634]], "fractional_sites": [["Ca", 0.2986, 0.2986, 0.0], ["Ca", 0.7014, 0.7014, 0.0], ["Pt", 0.2747, 0.0, 0.2747], ["Pt", 0.7253, 0.0, 0.7253], ["Cd", 0.0, 0.5, 0.5]]}, "by_method": {"r²SCAN": {"resistivity_uohm_cm": {"295 K": {"along a": 8.74, "along b": 10.4, "along c": 14.1, "mean": 10.7}, "373 K": {"along a": 11.2, "along b": 13.3, "along c": 17.9, "mean": 13.6}, "673 K": {"along a": 20.5, "along b": 24.0, "along c": 32.6, "mean": 24.8}}, "at_295_K": {"mean_free_path_nm": {"along a": 13.1, "along b": 13.4, "along c": 15.3}, "current_weighted_mean_free_path_nm": {"along a": 14.1, "along b": 14.4, "along c": 16.6}}, "on_the_0_K_Fermi_surface": {"electron_phonon_coupling": 0.247, "transport_coupling": {"along a": 0.257, "along b": 0.247, "along c": 0.221}, "log_mean_phonon_meV": 10.7, "squared_plasma_energy_eV2": {"along a": 32.9, "along b": 27.0, "along c": 18.0}}}, "PBEsol": {"resistivity_uohm_cm": {"295 K": {"along a": 8.52, "along b": 10.7, "along c": 13.4, "mean": 10.5}, "373 K": {"along a": 10.9, "along b": 13.6, "along c": 17.1, "mean": 13.4}, "673 K": {"along a": 19.8, "along b": 24.4, "along c": 31.0, "mean": 24.3}}, "at_295_K": {"mean_free_path_nm": {"along a": 13.0, "along b": 13.1, "along c": 15.4}, "current_weighted_mean_free_path_nm": {"along a": 14.1, "along b": 14.0, "along c": 16.7}}, "on_the_0_K_Fermi_surface": {"electron_phonon_coupling": 0.238, "transport_coupling": {"along a": 0.246, "along b": 0.245, "along c": 0.212}, "log_mean_phonon_meV": 10.8, "squared_plasma_energy_eV2": {"along a": 31.8, "along b": 25.7, "along c": 17.8}}}, "RPBE": {"resistivity_uohm_cm": {"295 K": {"along a": 9.06, "along b": 9.73, "along c": 13.7, "mean": 10.5}, "373 K": {"along a": 11.5, "along b": 12.4, "along c": 17.4, "mean": 13.3}, "673 K": {"along a": 21.1, "along b": 22.3, "along c": 31.6, "mean": 24.2}}, "at_295_K": {"mean_free_path_nm": {"along a": 13.6, "along b": 14.5, "along c": 16.0}, "current_weighted_mean_free_path_nm": {"along a": 14.6, "along b": 15.4, "along c": 17.3}}, "on_the_0_K_Fermi_surface": {"electron_phonon_coupling": 0.228, "transport_coupling": {"along a": 0.235, "along b": 0.223, "along c": 0.202}, "log_mean_phonon_meV": 10.1, "squared_plasma_energy_eV2": {"along a": 29.2, "along b": 26.0, "along c": 16.9}}}, "r²SCAN with spin–orbit coupling": {"resistivity_uohm_cm": {"295 K": {"along a": 9.41, "along b": 13.8, "along c": 14.8, "mean": 12.2}, "373 K": {"along a": 12.1, "along b": 17.6, "along c": 19.0, "mean": 15.6}, "673 K": {"along a": 22.5, "along b": 31.7, "along c": 34.9, "mean": 28.7}}, "at_295_K": {"mean_free_path_nm": {"along a": 12.9, "along b": 11.8, "along c": 15.4}, "current_weighted_mean_free_path_nm": {"along a": 13.9, "along b": 12.9, "along c": 16.7}}, "on_the_0_K_Fermi_surface": {"electron_phonon_coupling": 0.24, "transport_coupling": {"along a": 0.247, "along b": 0.243, "along c": 0.208}, "log_mean_phonon_meV": 11.0, "squared_plasma_energy_eV2": {"along a": 29.8, "along b": 20.2, "along c": 16.3}}}}, "mean_resistivity_at_295_K": {"range_across_methods_as_percent_of_their_mean": 16.0, "over_copper's_in_the_same_functional": {"r²SCAN": 6.43, "PBEsol": 6.48, "RPBE": 5.62, "r²SCAN with spin–orbit coupling": 7.34}}, "convergence_in_r²SCAN_at_295_K": {"meshes": {"electrons": [16, 16, 16], "phonons": [4, 4, 4], "scattering": [16, 16, 16]}, "compared_with": "only a scattering mesh of half the divisions", "largest_change_of_the_resistivity_along_an_axis_percent": -0.3}, "run_times": ["r²SCAN relaxation of the crystal, with a search for lower electronic states, in the DFT code (5 atoms): 1,036 s on 32 vCPUs (Intel Xeon).", "PBEsol relaxation of the crystal, with a search for lower electronic states, in the DFT code (5 atoms): 399 s on 32 vCPUs (Intel Xeon).", "RPBE relaxation of the crystal, with a search for lower electronic states, in the DFT code (5 atoms): 829 s on 32 vCPUs (Intel Xeon).", "r²SCAN phonons and phonon-limited resistivity, in the DFT code (5 atoms): 198 s on one H100.", "PBEsol phonons and phonon-limited resistivity, in the DFT code, 2 runs (5 atoms): 1,036 to 1,056 s each on 32 vCPUs (AMD EPYC, Intel Xeon).", "RPBE phonons and phonon-limited resistivity, in the DFT code (5 atoms): 111 s on one H100.", "r²SCAN with spin–orbit coupling phonons and phonon-limited resistivity, in the DFT code (5 atoms): 26,600 s on 32 vCPUs (AMD EPYC).", "r²SCAN phonons and phonon-limited resistivity, in the DFT code (5 atoms): 4,906 s on 32 vCPUs (AMD EPYC 9755).", "RPBE phonons and phonon-limited resistivity, in the DFT code (5 atoms): 2,478 s on 32 vCPUs (Intel Xeon).", "phonons and phonon-limited resistivity in the DFT code, with no result as it passed its time limit: 43,204 s on 32 vCPUs (Intel Xeon).", "r²SCAN with spin–orbit coupling phonons and phonon-limited resistivity, in the DFT code (5 atoms): 1,088 s on one H100."]}